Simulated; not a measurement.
{"material": "amorphous Zn₆₅In₂₅Sn₁₀ oxide", "family": "amorphous oxide semiconductors", "design": {"base": "Zn", "second": "In", "second_percent": 25, "third": "Sn", "third_percent": 10, "fourth": null, "fourth_percent": 0}, "nominal_atomic_percent": {"In": 11.24, "O": 55.06, "Sn": 4.49, "Zn": 29.21}, "method": "One cell of this glass, which learned potentials quenched from the melt and DFT then relaxed. One cell's values scatter about the glass's. Springs kept the hot anions from pairing. So fast a quench leaves more disorder than a real glass has, and the composition may really crystallise or unmix. VASP then calculated the cells in r²SCAN+rVV10 at one k-point, without spin. A cell counts as relaxed if no force is over 0.15 eV/Å. A learned potential proposes how the ions follow a strain or a field, and directions in which it slides are pinned. That can leave one cell's modulus a fifth too high. The moduli are Voigt's averages, an upper bound. Neighbours are counted within 1.32 times the cation's usual distance to its three nearest anions, and their means are over the cations. The mean bond length averages each kind of bond's median. The formation energy is from the elements' crystals and molecules, whose runs had their own cutoff and k-meshes, with no correction. The electrons' responses are plain r²SCAN's. The spectrum is of independent electrons on a finer mesh, with the empty bands raised by HSE06's shift. Tauc's line is fitted where α is 30,000 to 200,000 per cm, and no gap is given where it ends well below the cells' lowest transitions. The index is at 633 nm, from ε∞ in a finite field, with that spectrum's dispersion.", "check_against_measurements": {"summary": "Against measurements on dense films and bulk glasses of oxides and oxynitrides, this method's mean error, and its root-mean-square error in a change, were: density 1% low and 5% (45 cases); Young's modulus 18% low and 21% (29 cases); index 1% high and 3% (34 cases); dielectric constant κ 3% low and 37% (76 cases); Tauc gap 13% low and 23% (31 cases, and 1 with no value). Over amorphous materials of all sorts, they were 1% high and 2% for 50 bond lengths, and 1% high and 13% for 53 coordination numbers. No formation energy or thermal conductivity was compared.", "properties": {"density": {"bar": "met", "least_change_taken_as_resolved": "12%"}, "Young's modulus": {"bar": "missed, with an error in a change of 21% (23% among films), against a bar of 11% and 64% for predicting no change", "least_change_taken_as_resolved": "26%"}, "refractive index": {"bar": "missed, with an error in a change of 4.1% among films, against a bar of 3.5% and 19% for predicting no change", "least_change_taken_as_resolved": "7%"}, "dielectric constant κ": {"bar": "missed, with an error in a change of 37% (45% among films), against a bar of 15% and 90% for predicting no change", "least_change_taken_as_resolved": "57%"}, "mean bond length": {"bar": "missed, with an error in a change of 2.7% among films, against a bar of 2% and 22% for predicting no change", "least_change_taken_as_resolved": "4%"}, "mean coordination number": {"bar": "missed, with an error in a change of 13% (15% among films), against a bar of 10% and 69% for predicting no change", "least_change_taken_as_resolved": "17%"}}}, "atoms_in_the_cell": {"In": 12, "O": 55, "Sn": 4, "Zn": 29}, "density_g_per_cm3": 6.168, "youngs_modulus_gpa": 103.048, "mean_coordination": 4.778, "mean_bond_length_angstrom": 2.049, "formation_energy_ev_per_atom": -1.631, "bulk_modulus_gpa": 116.383, "shear_modulus_gpa": 38.097, "failures": [], "structure_from_the_learned_potential": {"cubic_cell_side_angstrom": 10.791, "positions_angstrom": {"In": [[6.647, 8.15, 6.576], [4.322, 2.758, 7.691], [7.003, 1.921, 2.21], [0.717, 7.377, 3.104], [4.563, 7.367, 1.725], [9.795, 8.69, 5.733], [9.162, 10.258, 8.801], [5.372, 4.93, 4.461], [6.757, 2.437, 9.745], [9.568, 1.249, 5.692], [9.716, 6.425, 8.712], [10.617, 3.018, 3.059]], "O": [[0.643, 5.3, 2.615], [10.372, 8.224, 7.784], [7.83, 6.691, 7.754], [2.4, 8.573, 9.683], [3.141, 6.13, 0.835], [5.838, 5.904, 2.617], [3.433, 4.352, 4.017], [2.728, 1.05, 10.282], [10.644, 9.234, 3.555], [3.182, 5.829, 8.573], [8.039, 9.54, 1.872], [7.913, 3.761, 8.57], [9.917, 3.373, 5.023], [0.328, 10.387, 9.493], [0.58, 5.627, 10.013], [8.653, 6.254, 10.573], [8.611, 6.37, 2.263], [10.003, 3.54, 1.194], [7.871, 8.262, 4.835], [0.021, 0.643, 1.33], [5.378, 7.612, 8.188], [8.313, 0.962, 10.087], [7.511, 5.193, 5.258], [4.937, 9.369, 0.815], [3.096, 10.15, 4.392], [4.138, 1.821, 5.7], [7.927, 8.938, 10.025], [10.293, 6.778, 4.865], [1.328, 1.724, 3.697], [6.102, 0.286, 3.367], [2.405, 3.313, 1.188], [5.091, 8.647, 3.359], [5.915, 1.177, 0.567], [0.164, 7.914, 1.002], [7.204, 3.549, 0.842], [2.608, 8.139, 6.578], [2.337, 10.77, 7.623], [7.539, 1.684, 5.91], [6.331, 3.128, 3.777], [10.593, 4.86, 7.543], [4.786, 3.476, 9.785], [2.787, 7.329, 3.406], [5.071, 6.823, 5.529], [0.062, 10.465, 5.786], [8.088, 9.822, 7.064], [10.183, 1.422, 7.667], [8.905, 1.534, 3.272], [5.663, 1.292, 8.3], [5.282, 9.738, 6.085], [2.439, 10.041, 1.636], [2.275, 2.956, 7.927], [5.364, 4.312, 6.714], [0.204, 2.667, 9.701], [3.845, 1.553, 2.417], [5.814, 6.417, 10.784]], "Sn": [[7.17, 5.471, 1.147], [4.25, 10.409, 2.584], [1.339, 1.297, 8.73], [3.747, 8.242, 4.939]], "Zn": [[2.606, 4.917, 2.397], [3.375, 10.038, 10.545], [1.692, 7.077, 10.686], [3.516, 7.916, 8.311], [8.917, 8.088, 0.852], [10.433, 5.105, 5.679], [3.632, 0.028, 6.281], [6.986, 9.321, 3.495], [9.559, 10.568, 2.564], [10.12, 5.546, 1.102], [7.929, 3.355, 4.87], [1.012, 3.895, 0.118], [9.67, 3.171, 8.302], [5.825, 1.516, 4.861], [7.21, 4.885, 7.219], [1.196, 10.569, 4.176], [4.045, 2.279, 0.411], [1.609, 4.738, 8.329], [1.901, 1.324, 1.626], [6.844, 10.225, 0.317], [4.544, 5.951, 7.232], [3.133, 2.473, 4.095], [9.737, 1.832, 0.22], [8.357, 6.491, 4.138], [0.74, 9.761, 0.547], [6.608, 0.284, 7.047], [6.865, 7.407, 9.439], [1.28, 9.166, 7.919], [4.221, 5.266, 10.187]]}}, "structure_relaxed_by_dft": {"cubic_cell_side_angstrom": 10.761, "positions_angstrom": {"In": [[6.623, 8.115, 6.558], [4.302, 2.743, 7.667], [6.984, 1.904, 2.199], [0.688, 7.352, 3.106], [4.556, 7.352, 1.688], [9.749, 8.676, 5.734], [9.144, 10.244, 8.773], [5.368, 4.911, 4.45], [6.728, 2.43, 9.718], [9.578, 1.254, 5.669], [9.686, 6.407, 8.689], [10.609, 3.048, 3.047]], "O": [[0.625, 5.264, 2.648], [10.34, 8.197, 7.773], [7.816, 6.677, 7.708], [2.396, 8.554, 9.666], [3.122, 6.105, 0.842], [5.807, 5.876, 2.602], [3.416, 4.35, 4.052], [2.714, 1.063, 10.268], [10.598, 9.213, 3.55], [3.157, 5.816, 8.543], [8.013, 9.521, 1.859], [7.89, 3.759, 8.572], [9.908, 3.359, 5.014], [0.333, 10.353, 9.472], [0.557, 5.612, 10.002], [8.595, 6.245, 10.523], [8.589, 6.35, 2.252], [9.961, 3.546, 1.186], [7.844, 8.238, 4.822], [0.026, 0.643, 1.324], [5.358, 7.584, 8.172], [8.286, 0.965, 10.061], [7.502, 5.168, 5.234], [4.938, 9.346, 0.791], [3.096, 10.117, 4.375], [4.129, 1.81, 5.693], [7.915, 8.922, 9.977], [10.266, 6.778, 4.866], [1.308, 1.716, 3.703], [6.09, 0.285, 3.361], [2.397, 3.315, 1.213], [5.072, 8.608, 3.33], [5.881, 1.175, 0.561], [0.154, 7.879, 1.009], [7.175, 3.53, 0.836], [2.595, 8.112, 6.552], [2.365, 10.731, 7.634], [7.541, 1.668, 5.886], [6.305, 3.117, 3.751], [10.549, 4.848, 7.526], [4.767, 3.469, 9.746], [2.754, 7.291, 3.393], [5.059, 6.801, 5.51], [0.091, 10.425, 5.797], [8.082, 9.784, 7.036], [10.154, 1.405, 7.657], [8.883, 1.547, 3.259], [5.643, 1.274, 8.282], [5.281, 9.701, 6.053], [2.441, 10.001, 1.637], [2.256, 2.942, 7.872], [5.358, 4.285, 6.69], [0.213, 2.662, 9.681], [3.833, 1.557, 2.42], [5.783, 6.404, 10.753]], "Sn": [[7.144, 5.45, 1.137], [4.25, 10.384, 2.571], [1.337, 1.293, 8.706], [3.731, 8.206, 4.909]], "Zn": [[2.605, 4.924, 2.425], [3.379, 10.026, 10.497], [1.685, 7.057, 10.653], [3.507, 7.912, 8.283], [8.888, 8.073, 0.838], [10.394, 5.095, 5.662], [3.627, 0.015, 6.265], [6.964, 9.292, 3.489], [9.529, 10.55, 2.555], [10.095, 5.543, 1.088], [7.922, 3.334, 4.823], [1.02, 3.886, 0.123], [9.642, 3.16, 8.289], [5.815, 1.517, 4.857], [7.202, 4.861, 7.194], [1.2, 10.528, 4.163], [4.033, 2.291, 0.426], [1.596, 4.725, 8.284], [1.89, 1.323, 1.63], [6.826, 10.199, 0.296], [4.529, 5.921, 7.208], [3.113, 2.467, 4.104], [9.704, 1.839, 0.228], [8.34, 6.475, 4.125], [0.757, 9.729, 0.543], [6.595, 0.276, 7.021], [6.857, 7.377, 9.41], [1.266, 9.146, 7.884], [4.197, 5.255, 10.151]]}}, "run_times": ["melt and quench on the learned potential PET-MAD-S 1.6 (with VASP's single points, to correct its pressure), 6 runs (96 to 102 atoms): 1,968 to 5,113 s each on 16 vCPUs (AMD EPYC, Intel Xeon).", "r²SCAN+rVV10 relaxation in VASP, 6 runs (96 to 102 atoms): 645 to 1,694 s each on 16 vCPUs (AMD EPYC, Intel Xeon).", "r²SCAN response to a field in VASP, 4 runs (96 to 102 atoms): 2,300 to 4,524 s each on 16 vCPUs (AMD EPYC).", "r²SCAN+rVV10 force constants in VASP, 4 runs (96 to 102 atoms): 1,580 to 1,946 s each on 16 vCPUs (AMD EPYC, Intel Xeon).", "r²SCAN+rVV10 elastic constants in VASP, 6 runs (96 to 102 atoms): 2,566 to 3,975 s each on 16 vCPUs (AMD EPYC).", "HSE06 levels in VASP, 4 runs (96 to 102 atoms): 251 to 394 s each on 16 vCPUs (AMD EPYC).", "r²SCAN optical spectrum in VASP, 4 runs (96 to 102 atoms): 1,629 to 2,119 s each on 16 vCPUs (AMD EPYC).", "r²SCAN response to a field in VASP (again, by damped steps, as the Born charges had missed their sum rule) (100 atoms): 5,620 s on 16 vCPUs (AMD EPYC)."]}